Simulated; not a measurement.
{"formula": "IrIn2", "space_group": "Fddd", "property": "electric field gradients and quadrupole couplings", "method": {"name": "r²SCAN", "program": "dft", "known_error": "These runs use's own PAW data, which differ from the ground state's."}, "notes": ["The gradients are for atoms at rest. Vzz is the tensor's principal value of largest size. A coupling is the size of eQVzz/h, for the isotope's tabulated quadrupole moment Q (Stone, IAEA, INDC(NDS)-0833, 2021). A site's number counts its element's sites in the structure's order.", "Spin–orbit coupling is left out, which can move the gradients at and beside Ir and In. In our tests it moved some heavy elements' by next to nothing, and Bi's in Bi₂Se₃ by over half.", "The remaining notes are on the crystal's structure and ground state.", "A real form can lie above another if it is made at high pressure or temperature. DFT can also misrank two forms, as r²SCAN puts rutile above anatase, and hcp Co above bcc."], "caution": "Some of these results are doubtful; see the notes after them.", "values": {"sites": {"Ir": {"Vzz_1e21_V_per_m2": -21.3, "asymmetry": 0.44, "Vzz_axis": "towards a neighbouring Ir", "isotope": "191Ir", "quadrupole_coupling_size_MHz": 420, "highest_NQR_line_MHz": 217}, "In1": {"Vzz_1e21_V_per_m2": -24.0, "asymmetry": 0.81, "isotope": "115In", "quadrupole_coupling_size_MHz": 448, "highest_NQR_line_MHz": 70.5}, "In2": {"Vzz_1e21_V_per_m2": -14.4, "asymmetry": 0.75, "isotope": "115In", "quadrupole_coupling_size_MHz": 269, "highest_NQR_line_MHz": 42.7}}}, "structure": {"origin_choice": 2, "cell": {"a": 5.356, "b": 9.92, "c": 18.046}, "sites": [["Ir", "16g", 0.125, 0.125, 0.256], ["In", "16f", 0.125, 0.2793, 0.125], ["In", "16g", 0.125, 0.125, 0.5388]], "relaxed_in": "r²SCAN", "starting_structure": "a calculated one from the Materials Project"}, "ground_state": {"method": "r²SCAN", "program": "dft", "energy_above_hull_meV_per_atom": 29, "magnetic_order": "none"}, "notes_on_the_results": {"notes": ["By Löwdin's projections in the DFT code, Ir's d orbitals hold 8.21 electrons, and dxy + dx²−y² − (dxz + dyz)/2 − dz² is +0.06, with z along the axis of Vzz. These counts move charge from anions to cations, so they compare only between sites with like neighbours, and to about 0.03 electron. A positive imbalance makes Vzz more positive, but uneven p orbitals, which aren't counted, often outweigh it.", "The gradient at Ir is less sure than the known error says.", "At In1 and In2, a coarser mesh of k-points may change the gradient by up to a quarter, or by 0.04 × 10²¹ V/m² where it is small.", "Where the asymmetry is near 1, Vzz's sign and axis say little.", "The remaining notes are on the crystal's structure and ground state.", "The crystal lies 29 meV per atom above another structure of this formula, one from Alexandria in space group Fm-3m."]}, "run_times": {"this_property": ["r²SCAN single point with electric field gradients (12 atoms, 768 k-points): 2.4 min on 4 vCPUs (Intel Xeon).", "r²SCAN single point with electric field gradients on a coarser k-mesh as a check (12 atoms, 384 k-points): 63 s on 4 vCPUs (Intel Xeon).", "r²SCAN single point (12 atoms, 384 k-points): 8 s on 16 vCPUs (AMD EPYC).", "Together these used 16 vCPU-minutes."]}}